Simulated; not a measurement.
{"guest": "Zr", "face": "Ti(0001)", "about": "Zr in place of Ti, from the face inwards. That bears on whether it gathers at the face of a growing film of Ti, or is buried in it.", "method": "Plane-wave PAW DFT in VASP 6.6.1, with its usual datasets at 450 eV. rev-vdW-DF2 made the structures, from the proposals of the learned potential PET-MAD. RPBE, BEEF-vdW and r²SCAN+rVV10 are single points on those, with all lengths scaled to each one's own lattice. The face is an ideal one, in a small cell with no other defect, and energies are electronic unless they say otherwise. The slab is Ti42, 11.5 Å thick with its lowest 14 atoms held, in a cell of 0.51 nm² by 25 Å. Its k-mesh is 3×3 for structures and 5×5 for energies, which are extrapolated from a Gaussian smearing of 0.2 eV, and have a dipole correction. The slab's runs have no spin, and each state was tested for a magnet from one start in rev-vdW-DF2. Against rev-vdW-DF2's, lengths are +1.8% in RPBE, +0.7% in BEEF-vdW, +0.6% in r²SCAN+rVV10. The guest is counted from solid Zr, and the atom that it replaces from solid Ti.", "search": "One Ti atom was replaced in each of 3 of its planes. At each site, PET-MAD relaxed 32 starts up to 1.5 Å off the site, and DFT the lowest one or two that stayed within 2.4 Å of it and left the other atoms on theirs. Any structure in which whole planes of the film had slid was set aside, even if lower, since these values are for the unfaulted film. The guest may be lower between the atoms, on top of the face, or where a neighbour has filled the site, none of which is sought here, and nor is any barrier.", "known_errors": ["Our check against measurements, mostly quoted ones, had only lone atoms in pure metals, with no halogen and only two on a lattice site. It added the interstitials' zero-point energies. For the deepest H's energy against the enthalpy of solution in the bulk, in 14 cases (H), rev-vdW-DF2 was off by a mean 0.11 eV (24% of their mean size), and by 21% in the changes between them, which met our mark. The first figure is 42% in RPBE, 52% in BEEF-vdW and 23% in r²SCAN+rVV10. For the face's state against the deepest, beside the enthalpy of segregation, in 15 cases (C, S, Si and H), rev-vdW-DF2 was off by a mean 0.29 eV (23% of their mean size), and by 56% in the changes between them, which missed our mark. The first figure is 25% in RPBE, 25% in BEEF-vdW and 30% in r²SCAN+rVV10. Those on a lattice site were off by 0.70 eV (50%) and 0.75 eV (79%), against measurements that we had marked beforehand as weak.", "In random samples, the differences between a case's states and tops moved by a mean 0.01 eV (1% of their mean size) and at most 0.10 eV, in 174 cases, with two more k-points each way in rev-vdW-DF2. Lone atoms' formation energies then moved by a mean 0.01 eV (1% of their mean size) and at most 0.14 eV, in 171 cases. The Bader charges' grid wasn't tested.", "Our DFT code, a second code with its own datasets, differed on the energies between states and tops by a mean 0.02 eV (1% of their mean size) and at most 0.14 eV, in 122 cases, and in r²SCAN+rVV10 by a mean 0.02 eV (1% of their mean size) and at most 0.15 eV, in 122 cases. It didn't repeat the formation energies.", "On lattice sites, a larger slab moved those differences in rev-vdW-DF2 by a mean 0.11 eV (13% of their mean size) and at most 0.53 eV, in 18 cases, and the formation energies by a mean 0.09 eV (5% of their mean size) and at most 0.59 eV, in 20 cases.", "Between the atoms, a larger slab moved those differences in rev-vdW-DF2 by a mean 0.08 eV (4% of their mean size) and at most 0.37 eV, in 9 cases, and the formation energies by a mean 0.05 eV (4% of their mean size) and at most 0.20 eV, in 9 cases.", "With three times the starts, on the same potential, 1 of 119 states and 1 of 15 tops were new or over 0.05 eV lower."], "sites": [{"site_under_the_outermost_atoms_Å": 0.0, "the_guest_lies": "in the site", "formation_energy_eV": {"rev-vdW-DF2": -0.15, "RPBE": -0.14, "BEEF-vdW": -0.13, "r²SCAN+rVV10": -0.24, "range": "0.11 eV, 67% of their mean size", "signs": "agree"}, "energy_over_that_at_4.5_Å_eV": {"rev-vdW-DF2": -0.33, "RPBE": -0.33, "BEEF-vdW": -0.33, "r²SCAN+rVV10": -0.46, "range": "0.13 eV, 36% of their mean size", "signs": "agree"}, "in_rev-vdW-DF2": {"move_off_the_site_Å": 0.56, "height_over_the_clean_face's_outermost_atoms_Å": 0.56, "nearest_neighbours_Å": {"Ti": [2.94, 2.94, 2.94, 2.94, 2.94, 2.95, 3.12, 3.12, 3.12]}, "bader_charge_e": -0.04, "largest_move_of_a_film_atom_Å": 0.1, "it_and_its_neighbours_Å": "Zr 0.00 0.00 0.56; Ti 0.54 2.83 -0.05; Ti -2.72 -0.94 -0.05; Ti 2.70 0.99 -0.05; Ti 2.18 -1.89 -0.05; Ti -2.21 1.84 -0.05; Ti -0.49 -2.84 -0.05; Ti -0.53 1.50 -2.12; Ti 1.56 -0.30 -2.12; Ti -1.04 -1.21 -2.12"}}, {"site_under_the_outermost_atoms_Å": 2.2, "the_guest_lies": "in the site", "formation_energy_eV": {"rev-vdW-DF2": 0.27, "RPBE": 0.25, "BEEF-vdW": 0.27, "r²SCAN+rVV10": 0.27, "range": "0.02 eV, 8% of their mean size", "signs": "agree"}, "energy_over_that_at_4.5_Å_eV": {"rev-vdW-DF2": 0.09, "RPBE": 0.07, "BEEF-vdW": 0.07, "r²SCAN+rVV10": 0.05, "range": "0.04 eV, of values near zero", "signs": "agree"}, "in_rev-vdW-DF2": {"move_off_the_site_Å": 0.12, "height_over_the_clean_face's_outermost_atoms_Å": -2.04, "nearest_neighbours_Å": {"Ti": [2.82, 2.82, 2.82, 2.96, 2.96, 2.96, 2.97, 2.97, 2.97, 3.03, 3.03, 3.03]}, "bader_charge_e": -0.1, "largest_move_of_a_film_atom_Å": 0.19, "it_and_its_neighbours_Å": "Zr 0.00 0.00 -2.04; Ti 0.61 -1.73 0.10; Ti -1.81 0.34 0.10; Ti 1.19 1.40 0.10; Ti 0.58 2.90 -2.16; Ti -2.80 -0.95 -2.16; Ti 2.22 -1.96 -2.16; Ti -0.55 -2.92 -2.14; Ti 2.80 0.98 -2.14; Ti -2.25 1.94 -2.14; Ti -1.68 0.33 -4.54; Ti 0.56 -1.62 -4.54; Ti 1.13 1.29 -4.54"}}, {"site_under_the_outermost_atoms_Å": 4.5, "the_guest_lies": "in the site", "formation_energy_eV": {"rev-vdW-DF2": 0.19, "RPBE": 0.18, "BEEF-vdW": 0.2, "r²SCAN+rVV10": 0.22, "range": "0.04 eV, 20% of their mean size", "signs": "agree"}, "in_rev-vdW-DF2": {"move_off_the_site_Å": 0.05, "height_over_the_clean_face's_outermost_atoms_Å": -4.48, "nearest_neighbours_Å": {"Ti": [2.93, 2.93, 2.93, 2.96, 2.96, 2.96, 2.96, 2.96, 2.96, 2.97, 2.97, 2.97]}, "bader_charge_e": -0.34, "largest_move_of_a_film_atom_Å": 0.12, "it_and_its_neighbours_Å": "Zr 0.00 0.00 -4.48; Ti -0.56 1.63 -6.84; Ti 1.70 -0.33 -6.84; Ti -1.13 -1.31 -6.84; Ti -2.22 1.95 -4.49; Ti 2.80 0.95 -4.49; Ti -0.58 -2.90 -4.49; Ti 0.56 2.91 -4.49; Ti 2.24 -1.94 -4.50; Ti -2.80 -0.97 -4.49; Ti 1.72 -0.34 -2.08; Ti -0.58 1.66 -2.08; Ti -1.15 -1.33 -2.08"}}], "doubts": ["Some of these results are doubtful; see the notes after them."], "notes_on_the_results": {"doubts": ["The clean slab is 0.02 eV lower with spin in rev-vdW-DF2, with a moment of 5.1 μB. Every method's energy includes that gain, and the structure wasn't relaxed with it."]}, "run_times": ["rev-vdW-DF2 single points on a crystal at several volumes in VASP, 2 runs (2 atoms): 289 to 539 s each on 16 vCPUs (AMD EPYC, Intel Xeon).", "RPBE single points on a crystal at several volumes in VASP, 2 runs (2 atoms): 52 to 63 s each on 16 vCPUs (AMD EPYC, Intel Xeon).", "BEEF-vdW single points on a crystal at several volumes in VASP, 2 runs (2 atoms): 356 to 542 s each on 16 vCPUs (AMD EPYC, Intel Xeon).", "r²SCAN+rVV10 single points on a crystal at several volumes in VASP, 2 runs (2 atoms): 160 to 272 s each on 16 vCPUs (AMD EPYC).", "a search with the learned potential PET-MAD, 4 runs (42 atoms): 29 to 48 s each on 16 vCPUs (AMD EPYC).", "rev-vdW-DF2 relaxation of a slab in VASP, with the learned potential PET-MAD choosing the steps, 5 runs (42 atoms): 1,529 to 2,997 s each on 16 vCPUs (AMD EPYC).", "rev-vdW-DF2 single point on a slab in VASP, with Bader's charges by critic2, 4 runs (42 atoms): 1,902 to 3,403 s each on 16 vCPUs (AMD EPYC).", "RPBE, BEEF-vdW and r²SCAN+rVV10 single points on a slab in VASP, 4 runs (42 atoms): 5,497 to 7,223 s each on 16 vCPUs (AMD EPYC, Intel Xeon).", "rev-vdW-DF2 test for spin in VASP, 4 runs (42 atoms): 8,055 to 13,225 s each on 16 vCPUs (AMD EPYC, Intel Xeon)."]}